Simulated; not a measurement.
{"material": "monolayer BiOBr on Co(0001)", "family": "contacts to monolayer semiconductors", "design": {"channel": "BiOBr", "contact": "Co", "face": null}, "system": "monolayer BiOBr on Co(0001)", "channel": "BiOBr", "contact": "Co", "contact_structure": "hcp", "contact_face": "(0001)", "method": "One unstrained sheet on a slab of the contact, relaxed in r²SCAN+rVV10 by our DFT code, with 0.1 eV of Gaussian smearing, from a structure that the learned potential PET-MAD had chosen and relaxed. The Fermi level and the electrostatic potential are from r²SCAN+rVV10 single points in our DFT code. The work of separation is from r²SCAN+rVV10 single points on the whole and its two parts, in our DFT code. The free sheet's HSE06 band edges, from our DFT code, with spin–orbit shifts from HSE06 runs with and without the coupling in our DFT code, are placed by the electrostatic potential at the sheet's innermost atoms. The values are the cells' weighted mean. The check against measurements used spin–orbit shifts from r²SCAN+rVV10 in VASP, and wasn't repeated with the shifts that are used here.", "check_against_measurements": {"summary": "Against published spectra of 18 monolayers on clean conductors (such as those of Bruix et al.), hole barriers were 0.20 eV off (root mean square, and 0.64 at worst), and the change from one channel to another 0.13 eV off, while three monolayer transistors' electron barriers (Xing et al. and Liu et al.) were 0.16 to 0.63 eV under the calculated ones. The change from one contact to another is much less sure: in those spectra it was 0.23 eV off, no better than predicting no change (0.20), and in devices, mostly of thicker flakes that were calculated as one sheet, it was 0.34 eV off against 0.42, a gain that rests on one laboratory's series, with only 5 of 14 large calculated changes measured at half their size or more. One more measured contact gave no result, as its relaxation didn't settle. A later comparison, with one spectrum each of MoSSe, WSSe, PtTe₂, phosphorene, arsenene and PbI₂ (such as that of Sakano et al.), was worse: their hole barriers were 0.38 eV off (0.73 for phosphorene), and a change of channel 0.41 eV, against 0.73 for predicting none. Beyond those, only the dichalcogenides of Mo and W, PtSe₂, InSe and GaSe were compared. The other properties, the metallic compounds and most of the other contacts weren't.", "properties": {"electron barrier": {"bar": "missed, with an error of 0.23 eV in a change of contact in spectra, against 0.20 for predicting no change, though it met the bar in devices and, over all the spectra, for a change of channel", "least_change_taken_as_resolved": "0.45 eV"}, "hole barrier": {"bar": "missed, with an error of 0.23 eV in a change of contact in spectra, against 0.20 for predicting no change, though it met the bar in devices and, over all the spectra, for a change of channel", "least_change_taken_as_resolved": "0.45 eV"}}, "failed": {"a barrier's change between two contacts, against spectra": "an error in a change of 0.23 eV, against a bar of 0.40 and 0.20 for predicting no change, though it beat that against devices"}}, "limits": "This is an ideal, clean and static contact to an undoped sheet, unlike a metal that is evaporated straight onto one. The free sheet's edges are moved rigidly, which leaves out the contact's screening of the gap and the mixing of their states. Barriers read from transistors can be far lower. Only pure Fe, Co and Ni have spin, and no charge density wave is looked for, though a contact's free top layer can relax into one. The sheet can shift one thin slab's work function by up to about 0.3 eV.", "caution": "Some of these results are doubtful; see the notes after them.", "definitions": "The electron barrier is the sheet's conduction edge less the Fermi level, and the hole barrier the Fermi level less its valence edge. The spacing is between the two facing planes of atoms. The work of separation parts the two without letting either relax.", "free_sheet": {"structure": "matlockite type", "lattice_A": [3.898, 3.898], "ionisation_energy_eV": 7.879, "electron_affinity_eV": 4.886}, "values": {"electron_barrier_eV": -0.51, "hole_barrier_eV": 3.503, "work_function_of_slab_underside_eV": 5.186, "vacuum_level_change_on_adding_sheet_eV": -0.808, "rigid_work_of_separation_J_per_m2": 0.461, "spacing_between_outer_planes_A": 2.713}, "cells": [{"contact_thickness": "5 planes", "contact_strains": [0.0008, -0.037], "area_A2": 75.99, "weight": 0.5, "values": {"electron_barrier_eV": -0.51, "hole_barrier_eV": 3.504, "work_function_of_slab_underside_eV": 5.193, "vacuum_level_change_on_adding_sheet_eV": -0.815, "rigid_work_of_separation_J_per_m2": 0.458, "spacing_between_outer_planes_A": 2.714}, "largest_force_eV_per_A": 0.01, "structure_from_learned_potential": {"cell_A": [[3.898, 7.797, 0.0], [-7.797, 3.898, 0.0], [0.0, 0.0, 29.932]], "symbols": ["Bi", "Br", "Bi", "O", "O", "Br", "Bi", "Br", "Bi", "O", "O", "Br", "Bi", "Br", "Bi", "O", "O", "Br", "Bi", "Br", "Bi", "O", "O", "Br", "Bi", "Br", "Bi", "O", "O", "Br", "Co", "Co", "Co", "Co", "Co", "Co", "Co", "Co", "Co", "Co", "Co", "Co", "Co", "Co", "Co", "Co", "Co", "Co", "Co", "Co", "Co", "Co", "Co", "Co", "Co", "Co", "Co", "Co", "Co", "Co", "Co", "Co", "Co", "Co", "Co", "Co", "Co", "Co", "Co", "Co", "Co", "Co", "Co", "Co", "Co", "Co", "Co", "Co", "Co", "Co", "Co", "Co", "Co", "Co", "Co", "Co", "Co", "Co", "Co", "Co", "Co", "Co", "Co", "Co", "Co", "Co", "Co", "Co", "Co", "Co", "Co", "Co", "Co", "Co", "Co"], "positions_A": [[-7.138, 11.65, 21.338], [-5.181, 13.603, 22.932], [-5.197, 13.597, 18.82], [-7.137, 13.591, 20.053], [-5.195, 11.66, 20.054], [-7.14, 11.648, 17.016], [-7.134, 15.549, 21.33], [-5.192, 17.482, 22.931], [-5.18, 17.499, 18.818], [-7.139, 17.49, 20.041], [-5.187, 15.547, 20.043], [-7.199, 15.46, 17.161], [-3.238, 7.745, 21.339], [-1.291, 9.697, 22.931], [-1.298, 9.698, 18.839], [-3.239, 9.7, 20.07], [-1.283, 7.739, 20.054], [-3.16, 7.764, 17.18], [-3.242, 11.656, 21.34], [-1.288, 13.593, 22.929], [-1.291, 13.598, 18.835], [-3.237, 13.603, 20.041], [-1.298, 11.653, 20.052], [-3.318, 11.642, 17.178], [-3.244, 15.548, 21.33], [-1.286, 17.489, 22.931], [-1.286, 17.499, 18.838], [-3.239, 17.503, 20.053], [-1.282, 15.541, 20.051], [-3.172, 15.642, 17.148], [1.577, 6.992, 14.777], [1.044, 4.627, 14.814], [0.52, 2.304, 14.708], [0.04, -0.027, 14.822], [-0.246, 8.554, 14.777], [-0.798, 6.186, 14.704], [-1.284, 3.866, 14.706], [-1.788, 1.541, 14.702], [-2.051, 10.104, 14.704], [-2.618, 7.774, 14.826], [-3.099, 5.436, 14.706], [-3.62, 3.117, 14.821], [-4.425, 9.325, 14.705], [-4.929, 6.962, 14.704], [-5.441, 4.663, 14.706], [0.606, 5.978, 12.836], [0.087, 3.639, 12.836], [-0.433, 1.3, 12.836], [2.946, 6.757, 12.836], [-1.213, 7.537, 12.836], [-1.733, 5.198, 12.836], [-2.252, 2.859, 12.836], [1.126, 8.317, 12.836], [-3.032, 9.096, 12.836], [-3.552, 6.757, 12.836], [-4.072, 4.418, 12.836], [-0.693, 9.876, 12.836], [-5.371, 8.317, 12.836], [-5.891, 5.978, 12.836], [-6.411, 3.639, 12.836], [1.559, 7.017, 10.871], [1.04, 4.678, 10.871], [0.52, 2.339, 10.871], [0.0, 0.0, 10.871], [-0.26, 8.577, 10.871], [-0.78, 6.238, 10.871], [-1.3, 3.898, 10.871], [-1.819, 1.559, 10.871], [-2.079, 10.136, 10.871], [-2.599, 7.797, 10.871], [-3.119, 5.458, 10.871], [-3.639, 3.119, 10.871], [-4.418, 9.356, 10.871], [-4.938, 7.017, 10.871], [-5.458, 4.678, 10.871], [0.606, 5.978, 8.908], [0.087, 3.639, 8.908], [-0.433, 1.3, 8.908], [2.946, 6.757, 8.908], [-1.213, 7.537, 8.908], [-1.733, 5.198, 8.908], [-2.252, 2.859, 8.908], [1.126, 8.317, 8.908], [-3.032, 9.096, 8.908], [-3.552, 6.757, 8.908], [-4.072, 4.418, 8.908], [-0.693, 9.876, 8.908], [-5.371, 8.317, 8.908], [-5.891, 5.978, 8.908], [-6.411, 3.639, 8.908], [1.559, 7.017, 7.0], [1.04, 4.678, 7.0], [0.52, 2.339, 7.0], [0.0, 0.0, 7.0], [-0.26, 8.577, 7.0], [-0.78, 6.238, 7.0], [-1.3, 3.898, 7.0], [-1.819, 1.559, 7.0], [-2.079, 10.136, 7.0], [-2.599, 7.797, 7.0], [-3.119, 5.458, 7.0], [-3.639, 3.119, 7.0], [-4.418, 9.356, 7.0], [-4.938, 7.017, 7.0], [-5.458, 4.678, 7.0]]}, "structure_after_dft": {"cell_A": [[3.898, 7.797, 0.0], [-7.797, 3.898, 0.0], [0.0, 0.0, 29.932]], "symbols": ["Bi", "Br", "Bi", "O", "O", "Br", "Bi", "Br", "Bi", "O", "O", "Br", "Bi", "Br", "Bi", "O", "O", "Br", "Bi", "Br", "Bi", "O", "O", "Br", "Bi", "Br", "Bi", "O", "O", "Br", "Co", "Co", "Co", "Co", "Co", "Co", "Co", "Co", "Co", "Co", "Co", "Co", "Co", "Co", "Co", "Co", "Co", "Co", "Co", "Co", "Co", "Co", "Co", "Co", "Co", "Co", "Co", "Co", "Co", "Co", "Co", "Co", "Co", "Co", "Co", "Co", "Co", "Co", "Co", "Co", "Co", "Co", "Co", "Co", "Co", "Co", "Co", "Co", "Co", "Co", "Co", "Co", "Co", "Co", "Co", "Co", "Co", "Co", "Co", "Co", "Co", "Co", "Co", "Co", "Co", "Co", "Co", "Co", "Co", "Co", "Co", "Co", "Co", "Co", "Co"], "positions_A": [[-7.139, 11.644, 21.614], [-5.186, 13.598, 23.19], [-5.198, 13.591, 19.119], [-7.138, 13.592, 20.351], [-5.192, 11.647, 20.351], [-7.139, 11.648, 17.476], [-7.138, 15.546, 21.608], [-5.19, 17.489, 23.189], [-5.182, 17.496, 19.117], [-7.142, 17.49, 20.343], [-5.189, 15.543, 20.349], [-7.156, 15.513, 17.483], [-3.242, 7.745, 21.61], [-1.294, 9.698, 23.189], [-1.293, 9.693, 19.116], [-3.241, 9.695, 20.351], [-1.289, 7.743, 20.351], [-3.21, 7.752, 17.478], [-3.239, 11.645, 21.61], [-1.29, 13.591, 23.189], [-1.291, 13.594, 19.115], [-3.238, 13.596, 20.344], [-1.296, 11.646, 20.344], [-3.268, 11.635, 17.48], [-3.241, 15.541, 21.608], [-1.292, 17.49, 23.189], [-1.289, 17.494, 19.116], [-3.24, 17.495, 20.35], [-1.286, 15.542, 20.344], [-3.224, 15.575, 17.478], [1.564, 6.975, 14.77], [1.049, 4.633, 14.817], [0.532, 2.297, 14.745], [0.028, -0.045, 14.837], [-0.238, 8.534, 14.78], [-0.778, 6.196, 14.732], [-1.282, 3.854, 14.741], [-1.792, 1.52, 14.729], [-2.054, 10.092, 14.727], [-2.601, 7.763, 14.828], [-3.103, 5.418, 14.746], [-3.619, 3.084, 14.817], [-4.415, 9.319, 14.731], [-4.928, 6.968, 14.74], [-5.435, 4.642, 14.737], [0.606, 5.978, 12.806], [0.087, 3.639, 12.806], [-0.433, 1.3, 12.806], [2.946, 6.757, 12.806], [-1.213, 7.537, 12.806], [-1.733, 5.198, 12.806], [-2.252, 2.859, 12.806], [1.126, 8.317, 12.806], [-3.032, 9.096, 12.806], [-3.552, 6.757, 12.806], [-4.072, 4.418, 12.806], [-0.693, 9.876, 12.806], [-5.371, 8.317, 12.806], [-5.891, 5.978, 12.806], [-6.411, 3.639, 12.806], [1.559, 7.017, 10.758], [1.04, 4.678, 10.758], [0.52, 2.339, 10.758], [0.0, 0.0, 10.758], [-0.26, 8.577, 10.758], [-0.78, 6.238, 10.758], [-1.3, 3.898, 10.758], [-1.819, 1.559, 10.758], [-2.079, 10.136, 10.758], [-2.599, 7.797, 10.758], [-3.119, 5.458, 10.758], [-3.639, 3.119, 10.758], [-4.418, 9.356, 10.758], [-4.938, 7.017, 10.758], [-5.458, 4.678, 10.758], [0.606, 5.978, 8.709], [0.087, 3.639, 8.709], [-0.433, 1.3, 8.709], [2.946, 6.757, 8.709], [-1.213, 7.537, 8.709], [-1.733, 5.198, 8.709], [-2.252, 2.859, 8.709], [1.126, 8.317, 8.709], [-3.032, 9.096, 8.709], [-3.552, 6.757, 8.709], [-4.072, 4.418, 8.709], [-0.693, 9.876, 8.709], [-5.371, 8.317, 8.709], [-5.891, 5.978, 8.709], [-6.411, 3.639, 8.709], [1.559, 7.017, 6.738], [1.04, 4.678, 6.738], [0.52, 2.339, 6.738], [0.0, 0.0, 6.738], [-0.26, 8.577, 6.738], [-0.78, 6.238, 6.738], [-1.3, 3.898, 6.738], [-1.819, 1.559, 6.738], [-2.079, 10.136, 6.738], [-2.599, 7.797, 6.738], [-3.119, 5.458, 6.738], [-3.639, 3.119, 6.738], [-4.418, 9.356, 6.738], [-4.938, 7.017, 6.738], [-5.458, 4.678, 6.738]]}}, {"contact_thickness": "6 planes", "contact_strains": [0.0008, -0.037], "area_A2": 75.99, "weight": 0.5, "values": {"electron_barrier_eV": -0.509, "hole_barrier_eV": 3.503, "work_function_of_slab_underside_eV": 5.18, "vacuum_level_change_on_adding_sheet_eV": -0.801, "rigid_work_of_separation_J_per_m2": 0.465, "spacing_between_outer_planes_A": 2.713}, "largest_force_eV_per_A": 0.011, "structure_from_learned_potential": {"cell_A": [[3.898, 7.797, 0.0], [-7.797, 3.898, 0.0], [0.0, 0.0, 31.888]], "symbols": ["Bi", "Br", "Bi", "O", "O", "Br", "Bi", "Br", "Bi", "O", "O", "Br", "Bi", "Br", "Bi", "O", "O", "Br", "Bi", "Br", "Bi", "O", "O", "Br", "Bi", "Br", "Bi", "O", "O", "Br", "Co", "Co", "Co", "Co", "Co", "Co", "Co", "Co", "Co", "Co", "Co", "Co", "Co", "Co", "Co", "Co", "Co", "Co", "Co", "Co", "Co", "Co", "Co", "Co", "Co", "Co", "Co", "Co", "Co", "Co", "Co", "Co", "Co", "Co", "Co", "Co", "Co", "Co", "Co", "Co", "Co", "Co", "Co", "Co", "Co", "Co", "Co", "Co", "Co", "Co", "Co", "Co", "Co", "Co", "Co", "Co", "Co", "Co", "Co", "Co", "Co", "Co", "Co", "Co", "Co", "Co", "Co", "Co", "Co", "Co", "Co", "Co", "Co", "Co", "Co", "Co", "Co", "Co", "Co", "Co", "Co", "Co", "Co", "Co", "Co", "Co", "Co", "Co", "Co", "Co"], "positions_A": [[-7.138, 11.653, 23.293], [-5.181, 13.606, 24.888], [-5.196, 13.6, 20.774], [-7.136, 13.594, 22.008], [-5.195, 11.663, 22.009], [-7.141, 11.651, 18.97], [-7.133, 15.551, 23.285], [-5.191, 17.485, 24.887], [-5.179, 17.502, 20.773], [-7.138, 17.493, 21.996], [-5.186, 15.55, 21.998], [-7.199, 15.463, 19.116], [-3.237, 7.748, 23.294], [-1.29, 9.7, 24.886], [-1.298, 9.701, 20.794], [-3.238, 9.702, 22.025], [-1.283, 7.742, 22.009], [-3.16, 7.766, 19.135], [-3.242, 11.659, 23.295], [-1.287, 13.596, 24.885], [-1.29, 13.601, 20.79], [-3.237, 13.605, 21.997], [-1.298, 11.656, 22.008], [-3.318, 11.645, 19.134], [-3.243, 15.551, 23.285], [-1.285, 17.492, 24.886], [-1.285, 17.502, 20.793], [-3.238, 17.506, 22.008], [-1.282, 15.544, 22.006], [-3.171, 15.645, 19.103], [1.578, 6.993, 16.732], [1.044, 4.627, 16.77], [0.52, 2.305, 16.662], [0.041, -0.027, 16.777], [-0.245, 8.555, 16.732], [-0.798, 6.187, 16.659], [-1.283, 3.866, 16.661], [-1.787, 1.541, 16.657], [-2.051, 10.104, 16.659], [-2.618, 7.775, 16.781], [-3.099, 5.437, 16.661], [-3.62, 3.118, 16.776], [-4.424, 9.325, 16.66], [-4.929, 6.962, 16.659], [-5.44, 4.663, 16.661], [0.606, 5.978, 14.791], [0.087, 3.639, 14.791], [-0.433, 1.3, 14.791], [2.946, 6.757, 14.791], [-1.213, 7.537, 14.791], [-1.733, 5.198, 14.791], [-2.252, 2.859, 14.791], [1.126, 8.317, 14.791], [-3.032, 9.096, 14.791], [-3.552, 6.757, 14.791], [-4.072, 4.418, 14.791], [-0.693, 9.876, 14.791], [-5.371, 8.317, 14.791], [-5.891, 5.978, 14.791], [-6.411, 3.639, 14.791], [1.559, 7.017, 12.825], [1.04, 4.678, 12.825], [0.52, 2.339, 12.825], [0.0, 0.0, 12.825], [-0.26, 8.577, 12.825], [-0.78, 6.238, 12.825], [-1.3, 3.898, 12.825], [-1.819, 1.559, 12.825], [-2.079, 10.136, 12.825], [-2.599, 7.797, 12.825], [-3.119, 5.458, 12.825], [-3.639, 3.119, 12.825], [-4.418, 9.356, 12.825], [-4.938, 7.017, 12.825], [-5.458, 4.678, 12.825], [0.606, 5.978, 10.871], [0.087, 3.639, 10.871], [-0.433, 1.3, 10.871], [2.946, 6.757, 10.871], [-1.213, 7.537, 10.871], [-1.733, 5.198, 10.871], [-2.252, 2.859, 10.871], [1.126, 8.317, 10.871], [-3.032, 9.096, 10.871], [-3.552, 6.757, 10.871], [-4.072, 4.418, 10.871], [-0.693, 9.876, 10.871], [-5.371, 8.317, 10.871], [-5.891, 5.978, 10.871], [-6.411, 3.639, 10.871], [1.559, 7.017, 8.908], [1.04, 4.678, 8.908], [0.52, 2.339, 8.908], [0.0, 0.0, 8.908], [-0.26, 8.577, 8.908], [-0.78, 6.238, 8.908], [-1.3, 3.898, 8.908], [-1.819, 1.559, 8.908], [-2.079, 10.136, 8.908], [-2.599, 7.797, 8.908], [-3.119, 5.458, 8.908], [-3.639, 3.119, 8.908], [-4.418, 9.356, 8.908], [-4.938, 7.017, 8.908], [-5.458, 4.678, 8.908], [0.606, 5.978, 7.0], [0.087, 3.639, 7.0], [-0.433, 1.3, 7.0], [2.946, 6.757, 7.0], [-1.213, 7.537, 7.0], [-1.733, 5.198, 7.0], [-2.252, 2.859, 7.0], [1.126, 8.317, 7.0], [-3.032, 9.096, 7.0], [-3.552, 6.757, 7.0], [-4.072, 4.418, 7.0], [-0.693, 9.876, 7.0], [-5.371, 8.317, 7.0], [-5.891, 5.978, 7.0], [-6.411, 3.639, 7.0]]}, "structure_after_dft": {"cell_A": [[3.898, 7.797, 0.0], [-7.797, 3.898, 0.0], [0.0, 0.0, 31.888]], "symbols": ["Bi", "Br", "Bi", "O", "O", "Br", "Bi", "Br", "Bi", "O", "O", "Br", "Bi", "Br", "Bi", "O", "O", "Br", "Bi", "Br", "Bi", "O", "O", "Br", "Bi", "Br", "Bi", "O", "O", "Br", "Co", "Co", "Co", "Co", "Co", "Co", "Co", "Co", "Co", "Co", "Co", "Co", "Co", "Co", "Co", "Co", "Co", "Co", "Co", "Co", "Co", "Co", "Co", "Co", "Co", "Co", "Co", "Co", "Co", "Co", "Co", "Co", "Co", "Co", "Co", "Co", "Co", "Co", "Co", "Co", "Co", "Co", "Co", "Co", "Co", "Co", "Co", "Co", "Co", "Co", "Co", "Co", "Co", "Co", "Co", "Co", "Co", "Co", "Co", "Co", "Co", "Co", "Co", "Co", "Co", "Co", "Co", "Co", "Co", "Co", "Co", "Co", "Co", "Co", "Co", "Co", "Co", "Co", "Co", "Co", "Co", "Co", "Co", "Co", "Co", "Co", "Co", "Co", "Co", "Co"], "positions_A": [[-7.136, 11.653, 23.612], [-5.185, 13.606, 25.188], [-5.194, 13.6, 21.116], [-7.135, 13.6, 22.349], [-5.189, 11.655, 22.348], [-7.134, 11.654, 19.468], [-7.135, 15.554, 23.606], [-5.188, 17.497, 25.188], [-5.179, 17.503, 21.115], [-7.139, 17.499, 22.342], [-5.187, 15.552, 22.347], [-7.154, 15.523, 19.481], [-3.238, 7.754, 23.608], [-1.29, 9.707, 25.186], [-1.291, 9.702, 21.112], [-3.237, 9.704, 22.348], [-1.286, 7.752, 22.348], [-3.21, 7.762, 19.476], [-3.236, 11.653, 23.608], [-1.288, 13.601, 25.187], [-1.288, 13.602, 21.112], [-3.235, 13.604, 22.342], [-1.294, 11.654, 22.342], [-3.263, 11.644, 19.478], [-3.238, 15.55, 23.606], [-1.287, 17.498, 25.186], [-1.286, 17.502, 21.112], [-3.237, 17.503, 22.348], [-1.283, 15.551, 22.342], [-3.223, 15.581, 19.478], [1.56, 6.99, 16.774], [1.046, 4.644, 16.805], [0.527, 2.309, 16.748], [0.022, -0.033, 16.828], [-0.245, 8.546, 16.776], [-0.78, 6.207, 16.733], [-1.286, 3.867, 16.741], [-1.798, 1.533, 16.728], [-2.06, 10.106, 16.729], [-2.603, 7.773, 16.823], [-3.108, 5.429, 16.745], [-3.624, 3.095, 16.812], [-4.418, 9.331, 16.732], [-4.931, 6.98, 16.741], [-5.441, 4.654, 16.736], [0.606, 5.978, 14.82], [0.087, 3.639, 14.82], [-0.433, 1.3, 14.82], [2.946, 6.757, 14.82], [-1.213, 7.537, 14.82], [-1.733, 5.198, 14.82], [-2.252, 2.859, 14.82], [1.126, 8.317, 14.82], [-3.032, 9.096, 14.82], [-3.552, 6.757, 14.82], [-4.072, 4.418, 14.82], [-0.693, 9.876, 14.82], [-5.371, 8.317, 14.82], [-5.891, 5.978, 14.82], [-6.411, 3.639, 14.82], [1.559, 7.017, 12.734], [1.04, 4.678, 12.734], [0.52, 2.339, 12.734], [0.0, 0.0, 12.734], [-0.26, 8.577, 12.734], [-0.78, 6.238, 12.734], [-1.3, 3.898, 12.734], [-1.819, 1.559, 12.734], [-2.079, 10.136, 12.734], [-2.599, 7.797, 12.734], [-3.119, 5.458, 12.734], [-3.639, 3.119, 12.734], [-4.418, 9.356, 12.734], [-4.938, 7.017, 12.734], [-5.458, 4.678, 12.734], [0.606, 5.978, 10.749], [0.087, 3.639, 10.749], [-0.433, 1.3, 10.749], [2.946, 6.757, 10.749], [-1.213, 7.537, 10.749], [-1.733, 5.198, 10.749], [-2.252, 2.859, 10.749], [1.126, 8.317, 10.749], [-3.032, 9.096, 10.749], [-3.552, 6.757, 10.749], [-4.072, 4.418, 10.749], [-0.693, 9.876, 10.749], [-5.371, 8.317, 10.749], [-5.891, 5.978, 10.749], [-6.411, 3.639, 10.749], [1.559, 7.017, 8.66], [1.04, 4.678, 8.66], [0.52, 2.339, 8.66], [0.0, 0.0, 8.66], [-0.26, 8.577, 8.66], [-0.78, 6.238, 8.66], [-1.3, 3.898, 8.66], [-1.819, 1.559, 8.66], [-2.079, 10.136, 8.66], [-2.599, 7.797, 8.66], [-3.119, 5.458, 8.66], [-3.639, 3.119, 8.66], [-4.418, 9.356, 8.66], [-4.938, 7.017, 8.66], [-5.458, 4.678, 8.66], [0.606, 5.978, 6.712], [0.087, 3.639, 6.712], [-0.433, 1.3, 6.712], [2.946, 6.757, 6.712], [-1.213, 7.537, 6.712], [-1.733, 5.198, 6.712], [-2.252, 2.859, 6.712], [1.126, 8.317, 6.712], [-3.032, 9.096, 6.712], [-3.552, 6.757, 6.712], [-4.072, 4.418, 6.712], [-0.693, 9.876, 6.712], [-5.371, 8.317, 6.712], [-5.891, 5.978, 6.712], [-6.411, 3.639, 6.712]]}}], "notes_on_the_results": {"notes": ["in the slab's own method the sheet's conduction edge lies at −0.33 eV from the Fermi level, so with 0.1 eV of smearing electrons enter that band and hold the Fermi level there; the electron barrier uses HSE06's edge with its spin–orbit shift, which lies at −0.18 eV from that one", "a negative electron barrier means that there is none, and its size is overstated, by up to 0.18 eV, since in the slab's own method, which has no spin–orbit coupling, that band begins to fill so much later"]}, "run_times": ["starting structure from the learned potential PET-MAD, 2 runs (105 to 120 atoms): 64 to 74 s each on 16 vCPUs (AMD EPYC).", "r²SCAN+rVV10 relaxation in our DFT code, 2 runs (105 to 120 atoms): 2,480 to 2,722 s each on 60 vCPUs (AMD EPYC).", "r²SCAN+rVV10 single point in our DFT code, 2 runs (105 to 120 atoms): 2,957 to 4,566 s each on 60 vCPUs (AMD EPYC, Intel Xeon).", "r²SCAN+rVV10 single points on the whole and its two parts in our DFT code, 2 runs (105 to 120 atoms): 533 to 848 s each on 60 vCPUs (AMD EPYC).", "HSE06 run on the free sheet of BiOBr for its spin–orbit shifts, without the coupling, started from r²SCAN, in our DFT code (6 atoms): 557 s on 16 vCPUs (Intel Xeon).", "HSE06 run on the free sheet of BiOBr for its spin–orbit shifts, with the coupling, started from r²SCAN, in our DFT code (6 atoms): 3,389 s on 16 vCPUs (Intel Xeon)."]}